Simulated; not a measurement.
{"formula": "PrNiO3", "space_group": "R-3c", "property": "orbital make-up of the electronic states", "method": {"name": "r²SCAN+U (U = 2.4 eV on Ni), with Löwdin's projections of the states", "program": "our DFT code", "known_error": "In our tests on eleven compounds of Cr to Ni, VASP's U, which acts on other orbitals than our DFT code's, gave the d states 1 to 9 points more of the valence edge, in one made the lowest empty state another band's, and moved the d states' centre up by up to 0.4 eV and the anion's p down by up to 0.6 in the five where those were compared, while another choice of orbitals often changes a share by 10 to 60% of itself."}, "notes": ["Our DFT code projects the states on free atoms' orbitals, made orthogonal by Löwdin's method, and our own script averages over energy, so counts and shares are approximate.", "A shell's centre is the mean energy of the middle 80% of its filled states, over all its element's atoms, and its marks are the means around their 10% and 90% points. Its count includes its share of the bonds, so a formally empty shell has one too.", "What a shell has below the lowest energy that is counted, as in the 2s bands of N, O and F, is left out, so its count can be short.", "Energies are from the Fermi level, and states are counted down to −12 eV. A shell may have gaps between its marks, so its centre is a mean and needn't be a level. Weight in a distant band can pull a mark far out, and the centre too.", "The U lowers the filled states of the shell that it acts on and raises the empty ones, so these figures depend on its size.", "Densities of states are of both spins, and are converged to about 5%, except beside narrow peaks and in dips. Those at the Fermi level are averaged over about 0.1 eV, so beside a steep edge they take in its tail.", "The rest of the states lies in shells that aren't named, such as most elements' outer s, or in no orbital, as between the atoms. Most metals' empty p shells aren't projected on, so their neighbours' counts and shares take in part of that weight.", "The d shell of Pr is wide enough to take in part of the neighbours' states, so its weight in the filled states and at the Fermi level can be too high.", "The remaining notes are on the crystal's structure and ground state.", "Pr is calculated as trivalent, with its 4f electrons held in the core, so their moment and levels are left out. Its PAW file is pslibrary's, regenerated with an added f projector that was set by agreement with VASP.", "r²SCAN+U can choose the wrong magnetic order, or give one to a crystal that really has none."], "caution": "The crystal's structure or ground state is in some doubt; see the notes after the results.", "values": {"filled_shells": {"Pr 5d": {"electrons_per_atom": 1.2, "centre_eV": -3.32, "lower_mark_eV": -5.6, "upper_mark_eV": -1.5}, "Ni 3d": {"electrons_per_atom": 8.0, "centre_eV": -3.84, "lower_mark_eV": -5.9, "upper_mark_eV": -1.5}, "O 2p": {"electrons_per_atom": 4.9, "centre_eV": -3.02, "lower_mark_eV": -5.7, "upper_mark_eV": -1.2}}, "states_at_the_fermi_level_per_eV_per_atom": 0.13, "mean_states_per_eV_per_atom_in_ranges_from_the_fermi_level": {"−1.5 to 0 eV": 0.52, "−0.3 to 0 eV": 0.11, "0 to 0.3 eV": 0.13, "0 to 1.5 eV": 0.12}, "shares_at_the_fermi_level_percent": {"O 2p": 66, "Ni 3d": 28, "Pr 5d": 1, "the rest": 5}, "states_at_the_fermi_level_per_eV_per_atom_of_its_element": {"Pr 5d": 0.008, "Ni 3d": 0.18, "O 2p": 0.14}}, "structure": {"cell": {"a": 5.477, "c": 12.936}, "sites": [["Pr", "6a", 0, 0, 0.25], ["Ni", "6b", 0, 0, 0], ["O", "18e", 0.4394, 0, 0.25]], "relaxed_in": "r²SCAN+U (U = 2.4 eV on Ni)", "starting_structure": "a calculated one from the Materials Project"}, "ground_state": {"method": "r²SCAN+U", "program": "our DFT code", "energy_above_hull_meV_per_atom": 0, "magnetic_order_without_4f_moments": "ferromagnetic"}, "notes_on_the_results": {"notes": ["Within 1.5 eV of the Fermi level the density of states, per eV and atom and averaged over about 0.1 eV, is highest (1.73) at the lower end of that range. Within 1.5 eV of the Fermi level it is lowest (0.098) at +0.75 eV.", "The remaining notes are on the crystal's structure and ground state.", "The Ni ions lie on a symmetry axis and, by a rough count from the net moment, may have their d level partly filled, and no run started from a Jahn–Teller distortion that alternates from ion to ion. So r²SCAN+U could have missed a gap that needs such a distortion, or an order of the orbitals or charges.", "The electrons with a U may settle in several states, and this is the lowest that a search found in this cell.", "The crystal comes out as a metal with its U, which suits insulators: a U favours moments, and an order of charges or orbitals that would open a gap can be missed."]}, "run_times": {"this_property": ["Our DFT code, r²SCAN+U single point with density of states (10 atoms, 8×8×8 k-mesh, 15×15×15 k-mesh for the density of states, spin-polarised): 47 s on 16 vCPUs (AMD EPYC)."]}}